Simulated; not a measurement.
{"formula": "Ga7BN8", "space_group": "Cm", "property": "effective masses", "method": {"name": "r²SCAN without spin–orbit coupling or phonons, as the bare bands' conductivity masses, averaged over each edge's carriers at 300 K", "program": "The DFT code and BoltzTraP2 26.3.1", "known_error": "In our tests against HSE06 with spin–orbit coupling, r²SCAN's mean masses were 8% off for the electrons of 12 semiconductors and 13% off for the holes of nine, which were mostly too light."}, "notes": ["A carrier's mass is the harmonic mean over directions.", "The distance to the next band is the least at one k-point, among the states within 0.1 eV of the edge.", "The calculated cell is nearly 4 copies of a smaller one. That folds the bands, so the next band can be the same one, brought from another wavevector.", "The remaining notes are on the crystal's structure and ground state.", "The gap in r²SCAN is typically 20 to 30% too narrow, by our tests."], "values": {"electron_mass_mₑ": 0.24, "electron_masses_by_direction_mₑ": {"along b": 0.23, "at 6° from c": 0.24, "at 6° from the normal to the bc plane": 0.24}, "electron_density_of_states_mass_mₑ": 0.23, "effective_density_of_conduction_states_at_300_K_per_cm3": 2.7e+18, "distance_to_the_next_conduction_band_eV": 1.5, "hole_mass_mₑ": 1.7, "hole_masses_by_direction_mₑ": {"along b": 1.5, "at 3° from the normal to the ab plane": 1.6, "at 3° from a": 2.2}, "hole_density_of_states_mass_mₑ": 2.6, "effective_density_of_valence_states_at_300_K_per_cm3": 1e+20, "distance_to_the_next_valence_band_eV": 0.01}, "structure": {"cell": {"a": 10.127, "b": 6.215, "c": 7.377, "beta": 133.1}, "sites": [["Ga", "2a", 0, 0, 0], ["Ga", "2a", 0.0972, 0, 0.6761], ["Ga", "2a", 0.5184, 0, 0.0025], ["Ga", "4b", 0.2661, 0.2506, 0.5136], ["Ga", "4b", 0.3446, 0.2446, 0.1737], ["B", "2a", 0.5934, 0, 0.6744], ["N", "2a", 0.3287, 0, 0.0038], ["N", "2a", 0.4301, 0, 0.6711], ["N", "2a", 0.792, 0, 0.9683], ["N", "2a", 0.9101, 0, 0.6752], ["N", "4b", 0.0777, 0.2775, 0.5267], ["N", "4b", 0.1548, 0.2452, 0.1754]], "relaxed_in": "r²SCAN", "starting_structure": "an ordered model of a disordered alloy, made by putting other elements into a structure from the Materials Project or the Crystallography Open Database and relaxing it with the learned potential PET-OMat"}, "ground_state": {"method": "r²SCAN", "program": "dft", "energy_above_hull_meV_per_atom": 136, "magnetic_order": "none"}, "run_times": {"this_property": ["r²SCAN single point with band energies, 5 runs (16 atoms, 63 k-points): from 6 s (bands at 100 k-points) to 20 s (bands at 320 k-points) on 16 vCPUs (AMD EPYC), summing to 73 s.", "BoltzTraP2, band interpolation and Boltzmann transport (16 atoms, 4 bands, 551 irreducible k-points): 10 s on 4 vCPUs (AMD EPYC).", "Together these used 20 vCPU-minutes."]}}